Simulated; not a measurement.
{"formula": "Ga2TeSe2", "space_group": "Cc", "property": "spin–orbit splittings at the band edges", "method": {"name": "r²SCAN with spin–orbit coupling", "program": "dft", "known_error": "In our tests on 11 semiconductors with no atom heavier than tellurium, r²SCAN's split-off energies were typically 5% under the measured ones (in Carrier and Wei, arXiv:cond-mat/0403409), while its gaps are usually too narrow, and its spin splittings have had only one test against measurement (Sakano et al., arXiv:1205.3005)."}, "notes": ["The bands, and so the gap, were made self-consistent with spin–orbit coupling, with no atom moved.", "Coordinates of k are in the reciprocal axes of the conventional cell.", "The remaining notes are on the crystal's structure and ground state.", "Without spin–orbit coupling, a narrow gap in r²SCAN+rVV10 of a compound of Sb, Te, Hg or Tl can be too wide as well as too narrow."], "caution": "The crystal's structure or ground state is in some doubt; see the notes after the results.", "structure": {"cell": {"a": 11.94, "b": 6.953, "c": 7.404, "beta": 119.95}, "sites": [["Ga", "4a", 0, 0.0702, 0], ["Ga", "4a", 0.1651, 0.4156, 0.4863], ["Te", "4a", 0.22, 0.0908, 0.6638], ["Se", "4a", 0.0307, 0.415, 0.1045], ["Se", "4a", 0.3675, 0.4009, 0.1174]], "relaxed_in": "r²SCAN+rVV10", "starting_structure": "a calculated one from the Open Quantum Materials Database"}, "values": {"r²SCAN_gap_without_the_coupling_eV": 0.75, "r²SCAN_gap_with_the_coupling_eV": 0.72, "valence_top_at": "near k = (0, 0.21, 0)", "conduction_bottom_at": "near k = (0.02, 0, −0.01)", "valence_spin_splitting_meV": 38, "conduction_spin_splitting_meV": 13, "conduction_spin_splitting_coefficient_α_eV_Å": 0.69}, "ground_state": {"method": "r²SCAN+rVV10", "program": "dft", "energy_above_hull_meV_per_atom": 40, "magnetic_order": "none"}, "notes_on_the_results": {"notes": ["Without the coupling, neither edge is a threefold level that lies clear of the other bands, so no split-off energy is given.", "Spins at the valence edge: the band's two branches lie 38 meV apart. The edge lies 0.188 Å⁻¹ from Γ, where time reversal makes them meet, and 28 meV higher than the band there. Near Γ they part by 2αk, with α of 0.54 eV Å roughly along [0 0 1], 0.21 along [0 1 0], and next to nothing at right angles to both. But the edge lies in a direction in which they part far less, so it has been moved by something else, and no linear coefficient describes it.", "Spins at the conduction edge: the band's two branches lie 13 meV apart. The edge lies 0.010 Å⁻¹ from Γ, where time reversal makes them meet, and 3.5 meV lower than the band there. Near Γ they part by 2αk, with a linear coefficient α of 0.69 eV Å roughly along [0 0 1], 0.27 along [0 1 0], and next to nothing at right angles to both. The spins mix Rashba's pattern with Dresselhaus's. Their component along any one axis makes up at most 87% of their squared length, with each direction of k weighted by its splitting squared. Rashba's pattern makes up 75% of the spins' squared length, with the same weights.", "The remaining notes are on the crystal's structure and ground state.", "The crystal lies 40 meV per atom above another structure of this formula, one from the Materials Project in space group I4_1md."]}, "run_times": {"this_property": ["r²SCAN single point, 2 runs (10 atoms): 10 s (36 k-points) and 30 s (144 k-points) on 4 vCPUs (AMD EPYC).", "r²SCAN single point with band energies (10 atoms, 96 k-points, bands at 150 k-points): 22 s on 16 vCPUs (AMD EPYC).", "r²SCAN single point with band energies (10 atoms, 96 k-points, bands at 14 k-points): 27 s on 4 vCPUs (AMD EPYC).", "r²SCAN+SOC single point with band energies (10 atoms, 60 k-points, with a search for the band edges over many further k-points): 75 s on 16 vCPUs (AMD EPYC).", "Together these used 30 vCPU-minutes."]}}